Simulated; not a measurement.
{"formula": "IrPdZnIn", "space_group": "Pmmm", "property": "electric field gradients and quadrupole couplings", "method": {"name": "r²SCAN", "program": "our DFT code", "known_error": "These runs use's own PAW data, which differ from the ground state's."}, "notes": ["The gradients are for atoms at rest. Vzz is the tensor's principal value of largest size. A coupling is the size of eQVzz/h, for the isotope's tabulated quadrupole moment Q (Stone, IAEA, INDC(NDS)-0833, 2021).", "Spin–orbit coupling is left out, which can move the gradients at and beside Ir and In. In our tests it moved some heavy elements' by next to nothing, and Bi's in Bi₂Se₃ by over half."], "caution": "Some of these results are doubtful; see the notes after them.", "structure": {"cell": {"a": 3.478, "b": 4.2, "c": 4.226}, "sites": [["Ir", "1a", 0, 0, 0], ["Pd", "1g", 0, 0.5, 0.5], ["Zn", "1f", 0.5, 0.5, 0], ["In", "1d", 0.5, 0, 0.5]], "relaxed_in": "r²SCAN", "starting_structure": "a calculated one from the Alexandria database"}, "values": {"sites": {"Ir": {"Vzz_1e21_V_per_m2": 11.5, "asymmetry": 0.18, "Vzz_axis": "along a", "isotope": "191Ir", "quadrupole_coupling_size_MHz": 226, "highest_NQR_line_MHz": 114}, "Pd": {"Vzz_1e21_V_per_m2": 8.35, "asymmetry": 0.35, "isotope": "105Pd", "quadrupole_coupling_size_MHz": 133, "highest_NQR_line_MHz": 39.1}, "Zn": {"Vzz_1e21_V_per_m2": 3.98, "asymmetry": 0.29, "isotope": "67Zn", "quadrupole_coupling_size_MHz": 11.7, "highest_NQR_line_MHz": 3.46}, "In": {"Vzz_1e21_V_per_m2": 8.5, "asymmetry": 0.03, "isotope": "115In", "quadrupole_coupling_size_MHz": 159, "highest_NQR_line_MHz": 26.4}}}, "ground_state": {"method": "r²SCAN", "program": "our DFT code", "energy_above_hull_meV_per_atom": 66, "magnetic_order": "none"}, "notes_on_the_results": {"notes": ["By Löwdin's projections in our DFT code, Ir's d orbitals hold 8.40 electrons, and dxy + dx²−y² − (dxz + dyz)/2 − dz² is +0.02, with z along the axis of Vzz. These counts move charge from anions to cations, so they compare only between sites with like neighbours, and to about 0.03 electron. A positive imbalance makes Vzz more positive, but uneven p orbitals, which aren't counted, often outweigh it.", "The gradient at Pd is what is left of large parts that cancel. In our repeats of gradients over 0.3 × 10²¹ V/m² that passed our other checks, our DFT code's and VASP's sizes differed by over a quarter at 3 of 36 sites of Pd.", "The gradient at Ir is less sure than the known error says.", "At Pd, Zn and In, a coarser mesh of k-points may change the gradient by up to a quarter, or by 0.04 × 10²¹ V/m² where it is small.", "The remaining notes are on the crystal's structure and ground state.", "Started from a learned potential's guess instead, DFT relaxes the crystal into another form, with space group Pmmm and 15.46 Å³ per atom, which is 11 meV per atom lower, and which the energy above the hull doesn't count."]}, "run_times": {"this_property": ["Our DFT code, r²SCAN single point with electric field gradients (4 atoms, 15,732 k-points): 2.9 min on 4 vCPUs (Intel Xeon).", "Our DFT code, r²SCAN single point with electric field gradients on a coarser k-mesh as a check (4 atoms, 6,188 k-points): 35 s on 4 vCPUs (Intel Xeon).", "Our DFT code, r²SCAN single point (4 atoms, 3,388 k-points): 67 s on 4 vCPUs (Intel Xeon).", "Together these used 19 vCPU-minutes."]}}